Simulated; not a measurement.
{"formula": "CdZnSeS", "space_group": "P3m1", "property": "electronic permittivity and Born charges", "method": {"name": "HSE06 perturbation theory, with the ions held, on the structure from r²SCAN", "program": "dft", "known_error": "In our tests of HSE06 on 19 crystals without moments, the electronic permittivity was typically 2% from the measured one, and at worst 35% too low."}, "notes": ["The indices and the reflectance, at normal incidence, hold well below the gap and above the vibrations, and the polarisability is by Clausius and Mossotti's relation. A single permittivity is a mean over directions, and the single index and the reflectance follow from the mean electronic permittivity. The principal indices are listed lowest first, and the birefringence is their spread.", "Tensors have x along a and y in the plane of a and b, and a Born tensor is that of the atom at its site's listed position, with a row for each direction of the field.", "The structure's stability wasn't tested in HSE06.", "The remaining notes are on the crystal's structure and ground state.", "The gap in r²SCAN is typically 20 to 30% too narrow, by our tests."], "values": {"electronic_permittivity": 5.53, "refractive_index": 2.35, "principal_refractive_indices": [2.342, 2.342, 2.373], "birefringence": 0.031, "reflectance_below_the_gap": 0.163, "electronic_polarisability_Å3_per_formula_unit": 13.8, "electronic_permittivity_tensor": [[5.48, 0, 0], [0, 5.48, 0], [0, 0, 5.63]], "born_charges_e": [{"site": "Cd", "mean": 2.15, "tensor": [[2.05, 0, 0], [0, 2.05, 0], [0, 0, 2.35]]}, {"site": "Zn", "mean": 2.08, "tensor": [[2.1, 0, 0], [0, 2.1, 0], [0, 0, 2.02]]}, {"site": "Se", "mean": -2.03, "tensor": [[-2.09, 0, 0], [0, -2.09, 0], [0, 0, -1.91]]}, {"site": "S", "mean": -2.2, "tensor": [[-2.07, 0, 0], [0, -2.07, 0], [0, 0, -2.46]]}]}, "structure": {"cell": {"a": 4.074, "c": 6.691}, "sites": [["Cd", "1a", 0, 0, 0], ["Zn", "1b", "1/3", "2/3", 0.4852], ["Se", "1a", 0, 0, 0.6043], ["S", "1b", "1/3", "2/3", 0.1374]], "relaxed_in": "r²SCAN", "starting_structure": "a calculated one from the Open Quantum Materials Database"}, "ground_state": {"method": "r²SCAN", "program": "dft", "energy_above_hull_meV_per_atom": 41, "magnetic_order": "none"}, "run_times": {"this_property": ["HSE06 single point (4 atoms, 75 k-points): 9 s on 16 vCPUs (AMD EPYC).", "HSE06 DFPT permittivity and Born charges with their ground state (4 atoms, 75 k-points, 600-point k-mesh for the field's response in a reduced basis, 1,152-point k-mesh for the sum of the electric susceptibility, 18-point k-mesh for the exact exchange in that response): 4.4 min on 16 vCPUs (AMD EPYC).", "Together these used 73 vCPU-minutes."]}}